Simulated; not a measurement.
{"formula": "Ca2BiScO6", "space_group": "P2_1/c", "property": "spin–orbit splittings at the band edges", "method": {"name": "r²SCAN with spin–orbit coupling", "program": "dft", "known_error": "In our tests on 11 semiconductors with no atom heavier than tellurium, r²SCAN's split-off energies were typically 5% under the measured ones (in Carrier and Wei, arXiv:cond-mat/0403409), while its gaps are usually too narrow, and its spin splittings have had only one test against measurement (Sakano et al., arXiv:1205.3005)."}, "notes": ["The bands, and so the gap, were made self-consistent with spin–orbit coupling, with no atom moved.", "The crystal has an inversion, which with time reversal keeps every level twofold, so no band's spins are split.", "Coordinates of k are in the reciprocal axes of the conventional cell.", "The remaining notes are on the crystal's structure and ground state.", "The gap in r²SCAN is typically 20 to 30% too narrow, by our tests."], "values": {"r²SCAN_gap_without_the_coupling_eV": 2.69, "r²SCAN_gap_with_the_coupling_eV": 2.72, "valence_top_at": "zone-boundary point k = (0.5, 0, 0)", "conduction_bottom_at": "Γ", "valence_spin_splitting_meV": 0, "valence_spin_splitting_coefficient_α_eV_Å": 0, "conduction_spin_splitting_meV": 0, "conduction_spin_splitting_coefficient_α_eV_Å": 0}, "structure": {"cell": {"a": 5.57, "b": 5.769, "c": 9.739, "beta": 124.76}, "sites": [["Ca", "4e", 0.2655, 0.0553, 0.7502], ["Bi", "2a", 0, 0, 0], ["Sc", "2d", 0.5, 0, 0.5], ["O", "4e", 0.1396, 0.0437, 0.2495], ["O", "4e", 0.2542, 0.7001, 0.0583], ["O", "4e", 0.3605, 0.2, 0.0573]], "relaxed_in": "r²SCAN", "starting_structure": "a calculated one from the Alexandria database"}, "ground_state": {"method": "r²SCAN", "program": "dft", "energy_above_hull_meV_per_atom": 0, "magnetic_order": "none"}, "notes_on_the_results": {"notes": ["Without the coupling, neither edge is a threefold level that lies clear of the other bands, so no split-off energy is given."]}, "run_times": {"this_property": ["r²SCAN+SOC single point with band energies (20 atoms, 36 k-points, with a search for the band edges over many further k-points): 13 s on 16 vCPUs (AMD EPYC)."]}}